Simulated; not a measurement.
{"formula": "BaMgO2", "space_group": "P4/nmm", "property": "point defect", "of": {"defect": "La on Ba's site"}, "method": {"name": "HSE06 supercell at one k-point, with the atoms held where r²SCAN left them after a search in PBEsol, and corrected for its size", "program": "VASP 6.6.1, with our DFT code for the band gap and the permittivities, and pydefect 0.10.1 for the correction"}, "notes": ["Charges from +1 to −1 were calculated, in a supercell of 64 atoms whose images lie 11.1 Å apart. There, at one mean-value k-point, away from Γ, VASP relaxed ten defect structures with PBEsol, and then, with r²SCAN, the best at each charge that the defect held. A relaxation stops, often at its first step in the second functional, once it is predicted to gain under 4 meV more in the first or 8 meV in the second, and that gain is counted. One that runs out of steps may have up to 50 meV left. The size correction (after Kumagai and Oba) uses a static permittivity of 19.3 to 19.4 by axis.", "Only the nearest neighbours are listed, so longer bonds may be left out.", "The remaining notes are on the crystal's structure and ground state.", "The gap in r²SCAN is typically 20 to 30% too narrow, by our tests."], "caution": "Some of these results are doubtful; see the notes after them.", "values": {"host_band_gap_eV": 4.19, "stable_charges": [1, 0], "transition_levels": [{"charges": "+1/0", "above_valence_band_eV": 4.17, "below_conduction_band_eV": 0.02, "kind": "shallow donor"}]}, "structure": {"origin_choice": 2, "cell": {"a": 3.935, "c": 7.799}, "sites": [["Ba", "2c", 0.25, 0.25, 0.3227], ["Mg", "2c", 0.25, 0.25, 0.921], ["O", "2a", 0.75, 0.25, 0], ["O", "2c", 0.25, 0.25, 0.6609]], "relaxed_in": "r²SCAN", "starting_structure": "a calculated one from the Alexandria database"}, "ground_state": {"method": "r²SCAN", "program": "our DFT code", "energy_above_hull_meV_per_atom": 35, "magnetic_order": "none"}, "notes_on_the_results": {"notes": ["VASP then ran HSE06 on two of the defect's structures and on the perfect cell, with the atoms held. Those are the states that were stable in r²SCAN or might become so, with any other spin that lay lowest in PBEsol but that neither of the two could hold, and the hybrid hasn't tested any other charge. The valence-band top is the perfect cell's highest level, moved by r²SCAN's step from its k-point to the true top, and the gap of 4.2 eV is HSE06's by our DFT code.", "As the Fermi level rises through the gap, the defect's charge goes from +1 to 0. (+1/0) is shallow: no deeper state of its electron was found, and a hydrogen-like model with a calculated band mass of 0.49 free-electron masses binds it by roughly 0.018 eV. No negative state was found to be stable in the gap.", "Counting from the valence-band top, the study from r²SCAN's energies, in the same gap, has (+1/0) shallow, about 0.018 eV from the conduction-band bottom by a hydrogen-like model.", "At a charge of +1, it has 9 O at 2.37 to 3.35 Å and 1 Mg at 3.29 Å, where Ba had 9 O at 2.64 to 3.19 Å and 1 Mg at 3.13 Å.", "In HSE06 some of the charge is in a band at a charge of 0, so that state is left out.", "Where La has a partly filled d or f shell, its levels are less sure, since its structures and spins come from semilocal functionals, and a hybrid too can misplace such a shell. At a charge of −1 the extra electrons spread widely from each of the search's usual starting structures that settled in PBEsol, whose conduction band lies too low. So four distorted starting structures were relaxed again at a k-point where that band lies 0.69 eV higher. None gave a settled structure with those electrons localised in the gap. A DX centre isn't ruled out.", "These further numbers aren't settled. A state at a charge of 0 isn't counted, since some of the charge is in a band. If it is counted, then by HSE06's own states, at +1 and 0, (+1/0) lies 0.28 eV inside the conduction band. The energy of so spread an electron depends on the cell. At its one k-point, the perfect crystal's lowest empty level lies 0.61 eV above the conduction-band bottom, and the electron gains up to 0.14 eV by exchange with itself.", "A shallow level's depth isn't the hybrid's own, since the model takes its mass and permittivity from the study in r²SCAN. HSE06 often makes so wide a gap too narrow, by a few tenths of an eV or, in the widest, by over 2 eV, so levels may lie further from one edge or both than is given, and one just inside the true gap may be missed."], "on_the_method": {"known_error": "Twenty donors' levels were 0.13 eV from measured ones on average, but the eight deeper than 0.1 eV were 0.3 off and the worst 1.2."}}, "run_times": {"this_property": ["Our DFT code, r²SCAN single point (8 atoms, 64 k-points): 3 s on 4 vCPUs (AMD EPYC).", "Our DFT code, HSE06 single point with band energies (8 atoms, 75 k-points, bands at 3 k-points): 34 s on 16 vCPUs (Intel Xeon).", "Our DFT code, r²SCAN single point with band energies (8 atoms, 144 k-points, bands at 4 k-points): 4 s on 4 vCPUs (AMD EPYC).", "Our DFT code, r²SCAN DFPT Γ-point phonons, permittivity and Born charges with their ground state (8 atoms, 64 k-points, further k-points of its own for the field's response): 36 s on 4 vCPUs (AMD EPYC).", "pydefect, finite-size charge corrections, 12 runs: 2 s each on 4 vCPUs, summing to 24 s.", "Its runs, timed or not, include those on the perfect crystal, and the semilocal search for the defect's structures."]}}